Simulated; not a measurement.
{"material": "amorphous SiO₂/largely crystalline HfO₂ with an oxide layer of Ba, at 3.6×10¹⁴ cations/cm²", "family": "thinner and thicker dipole layers between amorphous silica and largely crystalline hafnia", "design": {"dopant": "Ba", "codopant": null, "share": 50, "cations": 4}, "added_cations_1e14_per_cm2": {"Ba": 3.63}, "method": "Learned potentials made this structure. NEP89 quenched the two films, and PET-MAD relaxed them, and then, with every mass set to 25 u, melted the middle of the stack at 5000 K, held it at 3200 K for 4.5 ps, cooled it to 1400 K in 9 ps and then to 100 K, and relaxed it. r²SCAN at 500 eV (PAW, Γ point, dipole correction) then relaxed it for up to 12 steps, towards 0.12 eV/Å. Atoms tagged 0 stayed where the potentials put them, and those tagged 2 moved as one body. The undoped stacks' and crystalline oxides' values were calculated beforehand in the DFT code, with the same PAW files. A threshold shift is the vacuum step of a blank, which is the same stack with a layer of HfO₂, less this stack's. The blank's layer has as many cations as this one. What HSE06 adds to the blank is taken from a blank with eight. No cell was tested for whether bonds still join the silica to the hafnia.", "check_against_measurements": "At this dose the method failed its check. With La, Al and Y, mean shifts from the blank were 0.165 V off, where predicting no shift gives 0.166, though the three came out in the measured order. From the stack with no layer, which wasn't the check's zero, they were 0.05 V off. The measured values were interpolated or scaled from other doses, and the other elements and quantities are unchecked at this one. No measured shift was compared for Ba.", "limits": "There is no silicon channel, gate metal or fixed charge, and the layer was put at the interface by hand. The potentials have no explicit long-range electrostatics. PET-MAD's energies favour large dipoles more than r²SCAN's do, so it probably exaggerates differences between layers. The slab's free faces can set its gap. The melt's height is fixed by an assumed volume for each oxide, which the added thickness mostly repeats.", "note": "This is one small glass. Its step scatters from glass to glass by 0.6 to 1.2 V, depending on the layer, so only the mean of many is a prediction. A state's shares are as the DFT code divides it among the atoms, and another division would give other shares.", "zero_of_the_shifts": "The blank only adds HfO₂ to HfO₂, which should shift nothing, yet its vacuum step lies 0.21 ± 0.05 V from that of the stack with no layer, for an unknown cause. So the zero of these shifts is unsure by about that much, and those from the blank were mostly more negative than the measured ones.", "threshold_shift_of_all_cells_V": {"mean": -0.871, "standard_error": 0.087, "cells": 127, "mean_from_the_stack_with_no_layer": -0.658}, "r2SCAN": {"vacuum_step_hafnia_less_silica_eV": -1.359, "slab_gap_eV": 4.377, "highest_filled_state_shares": {"O": 0.94, "Si": 0.01, "Hf": 0.03, "Ba": 0.01}, "lowest_empty_state_shares": {"O": 0.4, "Si": 0.0, "Hf": 0.59, "Ba": 0.0}, "threshold_shift_V": -0.51, "largest_force_left_eV_per_angstrom": 0.108, "dopants": {"Ba": {"effective_coordination_number": 4.96, "oxygen_bond_angstrom": 2.686, "share_of_its_oxygens_on_Si": 0.35, "share_of_its_oxygens_on_Hf": 0.8}}, "Si_O_Si_bridges": 44, "oxygens_on_one_Si": 9, "O_O_bonds": 0}, "structure_from_the_learned_potentials": {"cell_angstrom": [10.5, 10.5, 28.0], "elements": "O O O O Si O O Si Si Si O O Si O O O O Si Si O O O O O Si Si O Si O O O O O Si Si Si O Si Si Si Si O O O O O O Si O O O O O O O O O O Si Si Si O O Si O O Si O O O Si O O O Hf O O Hf O O O Hf O O Hf O Hf Hf O O O O Hf Hf Hf O O O Hf Hf O O O O O O O Hf Hf Hf Hf O O Hf Hf O O O O Hf O O Hf Hf O Hf O Hf O O O Hf O O O O O O Hf O O O O O Ba O O O Ba Ba Ba O", "tags": "01001011111001110110111010011010100000000111001001101010000100000110111021211212122221222112111221122222221111111222111112112112121212122222121111111111", "positions_angstrom": [[6.782, 2.084, 7.404], [9.975, 8.608, 10.367], [2.41, 1.189, 8.201], [6.141, 0.869, 5.164], [1.337, 4.336, 14.869], [6.708, 7.78, 6.433], [5.13, 7.679, 11.864], [10.315, 10.067, 11.027], [10.084, 4.899, 9.673], [6.527, 8.549, 11.779], [4.033, 0.94, 12.73], [4.824, 8.987, 5.285], [7.979, 6.825, 6.851], [5.586, 2.43, 11.752], [4.644, 6.173, 9.789], [9.304, 3.597, 10.07], [10.348, 5.186, 8.086], [2.475, 0.279, 9.598], [8.758, 7.645, 9.785], [9.706, 1.882, 7.807], [1.324, 0.267, 10.829], [4.55, 4.483, 17.642], [9.216, 6.174, 10.292], [5.014, 4.557, 7.601], [5.171, 0.833, 11.212], [10.426, 5.354, 6.471], [1.465, 5.712, 6.019], [9.632, 0.552, 13.736], [2.303, 9.253, 9.109], [2.702, 5.34, 8.296], [0.253, 1.658, 13.25], [10.083, 3.88, 5.914], [10.004, 9.855, 12.604], [9.359, 0.531, 8.641], [7.016, 2.098, 5.791], [4.957, 0.007, 5.892], [5.346, 5.989, 5.343], [6.513, 0.741, 8.261], [1.21, 9.049, 7.924], [5.143, 7.518, 5.952], [9.977, 2.309, 6.26], [7.348, 8.16, 10.428], [2.913, 6.157, 11.883], [9.878, 10.304, 15.17], [9.336, 6.486, 5.975], [7.905, 10.429, 8.28], [3.823, 0.6, 10.325], [2.366, 6.455, 7.17], [0.948, 1.643, 5.925], [8.191, 1.235, 13.612], [6.136, 1.026, 9.802], [7.331, 5.355, 7.04], [2.923, 3.498, 12.101], [8.602, 1.874, 5.451], [1.006, 4.882, 10.593], [1.222, 7.476, 7.715], [6.362, 3.542, 5.391], [3.753, 7.246, 6.816], [2.174, 0.802, 6.605], [4.475, 6.318, 11.394], [5.979, 4.816, 6.321], [10.334, 9.829, 8.2], [5.356, 10.391, 7.49], [4.13, 4.898, 8.918], [1.809, 9.721, 6.577], [1.017, 4.812, 13.276], [4.483, 3.563, 11.462], [3.577, 0.885, 5.785], [9.398, 0.679, 10.264], [4.117, 3.619, 9.887], [1.899, 4.864, 11.916], [8.545, 7.534, 8.17], [7.673, 5.599, 21.009], [6.179, 6.294, 15.226], [2.421, 6.718, 21.306], [1.884, 9.332, 17.532], [9.325, 6.71, 15.049], [9.423, 1.466, 21.307], [7.427, 4.518, 17.38], [7.671, 8.125, 20.817], [5.183, 4.943, 11.983], [4.171, 4.134, 22.406], [4.163, 2.878, 20.823], [5.922, 8.09, 22.769], [2.421, 1.469, 21.307], [5.902, 2.116, 19.104], [5.923, 6.716, 21.301], [4.17, 9.383, 22.404], [2.424, 5.284, 22.836], [9.61, 9.213, 18.047], [2.273, 0.106, 14.8], [0.668, 8.124, 20.82], [7.776, 2.863, 18.534], [2.086, 0.622, 16.716], [4.019, 2.74, 18.573], [5.924, 5.282, 22.829], [0.669, 2.875, 20.825], [6.122, 6.971, 19.055], [7.577, 7.619, 14.93], [5.922, 1.467, 21.306], [9.422, 2.839, 22.777], [2.419, 8.091, 22.775], [5.921, 0.031, 22.832], [2.422, 0.033, 22.833], [4.171, 0.352, 21.014], [7.671, 2.874, 20.822], [2.184, 3.959, 18.304], [0.575, 2.737, 18.707], [7.841, 8.12, 18.772], [2.265, 1.526, 13.416], [2.733, 5.753, 17.475], [9.672, 4.107, 18.364], [4.181, 7.039, 17.046], [0.671, 9.38, 22.404], [7.672, 9.379, 22.402], [9.422, 0.029, 22.834], [7.736, 1.758, 16.881], [2.208, 2.942, 14.813], [0.664, 6.63, 17.198], [8.569, 10.481, 16.839], [9.33, 1.653, 19.211], [7.672, 0.35, 21.015], [9.388, 5.536, 16.903], [5.923, 5.95, 17.178], [9.421, 8.088, 22.772], [0.677, 8.036, 18.669], [2.291, 5.49, 15.488], [7.673, 4.133, 22.402], [7.827, 7.052, 17.056], [9.421, 5.282, 22.831], [3.926, 1.394, 17.042], [0.672, 4.131, 22.409], [2.389, 1.532, 19.166], [5.921, 2.842, 22.774], [2.352, 6.913, 19.161], [0.672, 0.348, 21.014], [0.674, 5.597, 21.016], [2.42, 2.842, 22.779], [9.424, 6.716, 21.302], [4.163, 8.127, 20.82], [7.06, 9.793, 18.181], [4.171, 5.601, 21.014], [7.308, 9.506, 15.597], [9.485, 6.885, 19.2], [8.448, 3.417, 12.243], [7.42, 8.139, 13.028], [0.464, 1.588, 17.084], [10.424, 4.295, 15.646], [4.449, 9.169, 18.52], [5.884, 1.032, 14.795], [1.003, 7.994, 14.796], [6.034, 10.095, 11.885]]}, "structure_after_r2SCAN": {"cell_angstrom": [10.5, 10.5, 28.0], "elements": "O O O O Si O O Si Si Si O O Si O O O O Si Si O O O O O Si Si O Si O O O O O Si Si Si O Si Si Si Si O O O O O O Si O O O O O O O O O O Si Si Si O O Si O O Si O O O Si O O O Hf O O Hf O O O Hf O O Hf O Hf Hf O O O O Hf Hf Hf O O O Hf Hf O O O O O O O Hf Hf Hf Hf O O Hf Hf O O O O Hf O O Hf Hf O Hf O Hf O O O Hf O O O O O O Hf O O O O O Ba O O O Ba Ba Ba O", "tags": "01001011111001110110111010011010100000000111001001101010000100000110111021211212122221222112111221122222221111111222111112112112121212122222121111111111", "positions_angstrom": [[6.782, 2.084, 7.404], [10.001, 8.592, 10.359], [2.41, 1.189, 8.201], [6.141, 0.869, 5.164], [1.475, 4.399, 14.835], [6.708, 7.78, 6.433], [5.166, 7.716, 11.84], [10.36, 10.061, 10.992], [10.113, 4.9, 9.675], [6.567, 8.582, 11.733], [4.084, 0.972, 12.629], [4.824, 8.987, 5.285], [7.979, 6.825, 6.851], [5.645, 2.464, 11.728], [4.662, 6.182, 9.768], [9.369, 3.578, 10.063], [10.348, 5.186, 8.086], [2.513, 0.259, 9.574], [8.777, 7.638, 9.778], [9.706, 1.882, 7.807], [1.362, 0.26, 10.787], [4.743, 4.612, 17.53], [9.219, 6.162, 10.285], [5.014, 4.557, 7.601], [5.193, 0.856, 11.186], [10.426, 5.354, 6.471], [1.465, 5.712, 6.019], [9.75, 0.605, 13.659], [2.327, 9.236, 9.085], [2.702, 5.34, 8.296], [0.351, 1.717, 13.152], [10.083, 3.88, 5.914], [10.105, 9.87, 12.577], [9.359, 0.531, 8.641], [7.016, 2.098, 5.791], [4.957, 0.007, 5.892], [5.346, 5.989, 5.343], [6.513, 0.741, 8.261], [1.21, 9.049, 7.924], [5.143, 7.518, 5.952], [9.977, 2.309, 6.26], [7.359, 8.172, 10.376], [2.95, 6.197, 11.859], [10.051, 10.4, 15.093], [9.336, 6.486, 5.975], [7.905, 10.429, 8.28], [3.883, 0.546, 10.26], [2.366, 6.455, 7.17], [0.948, 1.643, 5.925], [8.302, 1.261, 13.518], [6.165, 1.07, 9.792], [7.331, 5.355, 7.04], [2.972, 3.54, 12.084], [8.602, 1.874, 5.451], [1.043, 4.922, 10.579], [1.222, 7.476, 7.715], [6.362, 3.542, 5.391], [3.753, 7.246, 6.816], [2.174, 0.802, 6.605], [4.515, 6.351, 11.374], [5.979, 4.816, 6.321], [10.334, 9.829, 8.2], [5.356, 10.391, 7.49], [4.13, 4.898, 8.918], [1.809, 9.721, 6.577], [1.075, 4.845, 13.257], [4.537, 3.592, 11.458], [3.577, 0.885, 5.785], [9.418, 0.667, 10.261], [4.145, 3.624, 9.886], [1.942, 4.899, 11.894], [8.545, 7.534, 8.17], [7.874, 5.71, 20.85], [6.395, 6.378, 15.114], [2.622, 6.829, 21.147], [2.091, 9.455, 17.426], [9.541, 6.776, 14.963], [9.624, 1.577, 21.148], [7.633, 4.668, 17.306], [7.872, 8.236, 20.658], [5.222, 4.98, 11.968], [4.372, 4.245, 22.247], [4.364, 2.988, 20.664], [6.123, 8.201, 22.61], [2.622, 1.58, 21.148], [6.095, 2.222, 18.959], [6.124, 6.827, 21.142], [4.372, 9.494, 22.245], [2.625, 5.395, 22.677], [9.807, 9.336, 17.954], [2.417, 0.169, 14.722], [0.869, 8.235, 20.661], [7.969, 2.98, 18.396], [2.277, 0.748, 16.63], [4.225, 2.844, 18.412], [6.126, 5.393, 22.671], [0.871, 2.986, 20.666], [6.314, 7.112, 18.92], [7.808, 7.697, 14.836], [6.124, 1.578, 21.147], [9.623, 2.95, 22.619], [2.62, 8.202, 22.616], [6.123, 0.142, 22.674], [2.624, 0.144, 22.675], [4.372, 0.463, 20.855], [7.872, 2.986, 20.663], [2.381, 4.061, 18.158], [0.762, 2.86, 18.552], [8.044, 8.265, 18.631], [2.339, 1.588, 13.358], [2.937, 5.864, 17.34], [9.846, 4.224, 18.32], [4.372, 7.159, 16.898], [0.872, 9.491, 22.246], [7.873, 9.49, 22.244], [9.624, 0.14, 22.675], [7.922, 1.904, 16.733], [2.306, 2.981, 14.776], [0.902, 6.778, 17.052], [8.785, 10.643, 16.759], [9.516, 1.738, 19.05], [7.874, 0.461, 20.857], [9.584, 5.692, 16.891], [6.117, 6.07, 17.062], [9.622, 8.199, 22.613], [0.89, 8.161, 18.521], [2.486, 5.548, 15.362], [7.874, 4.244, 22.243], [8.01, 7.185, 16.937], [9.622, 5.393, 22.673], [4.142, 1.505, 16.88], [0.874, 4.242, 22.25], [2.583, 1.63, 18.99], [6.122, 2.953, 22.615], [2.557, 7.023, 19.023], [0.874, 0.459, 20.856], [0.875, 5.708, 20.857], [2.622, 2.952, 22.62], [9.625, 6.827, 21.144], [4.364, 8.238, 20.661], [7.254, 9.935, 18.054], [4.372, 5.712, 20.856], [7.549, 9.586, 15.512], [9.686, 6.968, 19.011], [8.426, 3.454, 12.207], [7.507, 8.193, 12.948], [0.62, 1.666, 16.967], [10.621, 4.375, 15.7], [4.651, 9.28, 18.378], [6.013, 0.944, 14.638], [1.22, 8.063, 14.645], [6.084, 10.126, 11.855]]}, "run_times": ["melt and quench of 2 cells with the learned potential PET-MAD, 64 runs (152 atoms): 2,449 to 5,325 s each on 4 vCPUs (AMD EPYC, Intel Xeon).", "r²SCAN relaxation, 127 runs (152 atoms): 85 to 1,193 s each on 16 vCPUs (AMD EPYC, Intel Xeon).", "HSE06 single point, 4 runs (152 atoms): 328 to 542 s each on 16 vCPUs (AMD EPYC)."]}